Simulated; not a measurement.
{"conductor": "Al3Sc (L12)", "boundary": "Σ5 (310)[001] symmetric tilt boundary", "disorientation_deg": 36.9, "guest": "Zn in place of Sc", "series": ["The resistance that guests add to the Σ5 (310)[001] symmetric tilt boundary of Al3Sc (L12)", "The resistance that Zn adds to conductors' grain boundaries"], "method": "Landauer transmission at zero bias between two semi-infinite perfect crystals, from plane-wave PAW DFT in our DFT code, in r²SCAN, PBEsol and LAK (the meta-GGA of Lebeda, Aschebrock and Kümmel), all on one structure. The junction's potential comes from a slab of 156 atoms, with about 15 Å or more of each crystal, k-points that span 38 Å or more, a Gaussian smearing of 0.1 eV and no search for lower electronic states. Each crystal's potential comes from a bulk run of its own. The plane waves fade out smoothly around 360 eV in r²SCAN, 300 eV in PBEsol and 570 eV in LAK. The conductance per area, G, is averaged over the electrons' energies at 300 K, with the atoms at rest, and is summed over 662 inequivalent k-points in r²SCAN, which the program refined. With G₁ and G₂ the perfect crystals' ballistic conductances, the specific resistance is 1/G − (1/G₁ + 1/G₂)/2, a formula that takes the arriving electrons' directions to be randomised. 1 fΩ m² is 10⁻¹⁵ Ω m². Those sizes and methods are of the cell with 1.89 guests per nm². The clean boundary has the same cutoffs, in its own repeat.", "structure_found_by": "The clean boundary is flat, ordered and at 0 K. 14,203 trials on interatomic potentials, ranked by the learned potential PET-MAD, proposed its forms, at the crystal's own composition. r²SCAN relaxed the best in a periodic bicrystal, whose boundaries are about 15 Å apart, and this is the lowest that ended soundly, or the simplest that ties with it. It was then set between two perfect crystals at r²SCAN's lattice, which were held at the offset of that bicrystal's grains, and r²SCAN relaxed the 21 Å between them again, in a slab with about 7 Å or more of each. At 0.95 guests per nm², a learned potential proposed the guest's sites, r²SCAN relaxed 6 of them, and the lowest sound one was taken. Each denser cell starts from that site in a smaller repeat, with no new search, so it needn't be the lowest form at its coverage, and whether it would form wasn't calculated. Every cell was relaxed as a bicrystal with guests at one of its two boundaries, whose grains could part and slide, and then between perfect crystals as the clean one was. The guests are an ordered array, and not a random one. The dilute guest had no moment over 0.1 μB, so no cell has spin.", "tests": "On 15 ordered grain boundaries in 11 conductors, 25 Å of each crystal in the slab changed the resistance by at most 0.5%. Relaxing a region about 10 Å thicker around each of those boundaries changed its resistance by at most 2%. As a second code, SIESTA with TBtrans repeated 200 of our smaller ordered boundaries in PBEsol, on the same structures and by the same formula. Of those, 95 had a guest, and 183 were drawn at random. It gave no result on 2 more. Our DFT code's whole resistance differed from SIESTA's by a median 1.3%, and by at most 20%. In seven null tests, in which the guest was the host's own atom in a shaken supercell, the resistance came within 1.5% of the clean boundary's, and our margin for a real change is twice that. Without the refined run, what the guests add in the main method moved by a median 0.2% of the clean boundary's resistance, and by at most 3%, in 51 cells of 19 cases. A null test at copper's coherent twin was then 3.6% off, so without that run the margin is 7% at a boundary that reflects under a tenth.", "lab_check": "We found no usable measurement of what a known amount of an impurity adds to a boundary's resistance. On elemental metals' clean boundaries this method missed its lab check, as in earlier studies, since real polycrystals resisted up to several times as much.", "the_dilute_site": {"about": "In r²SCAN, PBEsol and RPBE, on r²SCAN's structures, scaled to each method's lattice, at a fixed length and at 0 K. A negative energy favours the boundary over the guest's lowest such site in the bulk. In 20 tests, twice the area moved such an energy by about 0.04 eV on average (3 to 6% of the mean size), and by 0.2 eV at most. The lab check above isn't of these energies.", "sort": "in place of Sc", "distance_from_the_boundary's_plane_A": 1.01, "segregation_energy_eV": {"r²SCAN": -1.03, "PBEsol": -0.95, "RPBE": -0.87}}, "by_coverage": [{"guests_per_nm2": 0.95, "guests'_spacing_along_their_rows_and_between_those_A": [8.2, 12.9], "doubts": ["Some of these results are doubtful; see the notes after them."], "results": {"r²SCAN": {"specific_resistance_fOhm_m2": 1.76, "conductance_per_fOhm_m2": 0.2865, "perfect_crystal's_ballistic_conductance_per_fOhm_m2": 0.579, "percent_of_channels_reflected": 50.5, "program's_estimate_of_the_k_sum's_error_in_the_conductance_percent": 0.7}, "PBEsol": {"specific_resistance_fOhm_m2": 1.72, "conductance_per_fOhm_m2": 0.2908, "perfect_crystal's_ballistic_conductance_per_fOhm_m2": 0.582, "percent_of_channels_reflected": 50.0, "program's_estimate_of_the_k_sum's_error_in_the_conductance_percent": 0.7}, "LAK": {"specific_resistance_fOhm_m2": 1.79, "conductance_per_fOhm_m2": 0.2844, "perfect_crystal's_ballistic_conductance_per_fOhm_m2": 0.578, "percent_of_channels_reflected": 50.8, "program's_estimate_of_the_k_sum's_error_in_the_conductance_percent": 0.8}}, "clean_boundary's_specific_resistance_fOhm_m2": {"r²SCAN": 1.79, "PBEsol": 1.76, "LAK": 1.81}, "added_resistance_fOhm_m2": {"r²SCAN": -0.03, "PBEsol": -0.04, "LAK": -0.02}, "added_as_percent_of_the_clean": {"r²SCAN": -2, "PBEsol": -2, "LAK": -1}, "agreement": "The change is within our margin of 3% in every method.", "in_r²SCAN": {"guest's_neighbours_within_1.25_times_its_shortest_bonds_A": {"Al": [2.79, 2.79, 2.86, 2.86, 2.88, 2.88, 3.29, 3.39, 3.39], "Sc": [2.88, 2.96]}, "widening_over_the_clean_boundary_A": -0.03, "grains'_slide_from_the_start_A": 0.1, "largest_change_in_a_distance_under_3.5_A_from_the_start_A": 0.05, "guest's_Bader_charge_e": "left out, as the program doubted its basins"}, "notes_on_the_results": {"doubts": ["In r²SCAN and PBEsol and LAK this cell or the clean one lacks the second, refined self-consistent run, so their difference is less sure."]}}, {"guests_per_nm2": 1.89, "guests'_spacing_along_their_rows_and_between_those_A": [4.1, 12.9], "doubts": ["Some of these results are doubtful; see the notes after them."], "results": {"r²SCAN": {"specific_resistance_fOhm_m2": 1.67, "conductance_per_fOhm_m2": 0.2944, "perfect_crystal's_ballistic_conductance_per_fOhm_m2": 0.579, "percent_of_channels_reflected": 49.2, "program's_estimate_of_the_k_sum's_error_in_the_conductance_percent": 0.7}, "PBEsol": {"specific_resistance_fOhm_m2": 1.62, "conductance_per_fOhm_m2": 0.2998, "perfect_crystal's_ballistic_conductance_per_fOhm_m2": 0.582, "percent_of_channels_reflected": 48.4, "program's_estimate_of_the_k_sum's_error_in_the_conductance_percent": 0.7}, "LAK": {"specific_resistance_fOhm_m2": 1.71, "conductance_per_fOhm_m2": 0.2904, "perfect_crystal's_ballistic_conductance_per_fOhm_m2": 0.577, "percent_of_channels_reflected": 49.7, "program's_estimate_of_the_k_sum's_error_in_the_conductance_percent": 0.7}}, "clean_boundary's_specific_resistance_fOhm_m2": {"r²SCAN": 1.79, "PBEsol": 1.76, "LAK": 1.81}, "added_resistance_fOhm_m2": {"r²SCAN": -0.12, "PBEsol": -0.14, "LAK": -0.1}, "added_as_percent_of_the_clean": {"r²SCAN": -7, "PBEsol": -8, "LAK": -5}, "agreement": "All 3 methods with a value have it lower the resistance, by 5% to 8%.", "in_r²SCAN": {"guest's_neighbours_within_1.25_times_its_shortest_bonds_A": {"Al": [2.76, 2.76, 2.84, 2.84, 3.05, 3.05, 3.15, 3.34, 3.34, 3.38, 3.38], "Sc": [2.95, 3.1]}, "widening_over_the_clean_boundary_A": -0.07, "grains'_slide_from_the_start_A": 0.3, "largest_change_in_a_distance_under_3.5_A_from_the_start_A": 0.2, "guest's_Bader_charge_e": "left out, as the program doubted its basins"}, "notes_on_the_results": {"doubts": ["In r²SCAN and PBEsol and LAK this cell or the clean one lacks the second, refined self-consistent run, so their difference is less sure."]}}], "the_boundary": {"about": "In r²SCAN, for the clean boundary in the periodic bicrystal. A bond joins unlike atoms within 3.61 Å. An atom is disturbed if its neighbours lie, as a root mean square, over a tenth of the shortest bond from their places in either grain.", "lattice_constants_A": [4.087, 4.087, 4.087], "energy_J_m2": 0.948, "excess_volume_A3_per_A2": 0.36, "repeat's_area_A2": 52.8, "the_boundary's_plane_is": "no mirror or glide plane", "disturbed_atoms_per_nm2": 36.0, "net_bonds_missing_per_nm2": 7.6, "shortest_distances_A": {"bicrystal": {"Al–Al": 2.54, "Al–Sc": 2.85, "Sc–Sc": 3.39}, "bulk": {"Al–Al": 2.89, "Al–Sc": 2.89, "Sc–Sc": 4.09}}}, "structure_at_1.89_guests_per_nm2": {"guest's_place_among_the_atoms_between_counted_from_0": 28, "repeat_in_the_plane_A": [[4.0866, 0.0, 0.0], [0.0, 12.923, 0.0]], "lower_crystal": {"fills_the_heights_below_A": 4.188, "vectors_A": [[4.0866, 0.0, 0.0], [0.0, 12.923, 0.0], [0.0, -3.8769, 1.2923]], "atoms_A": [["Sc", 3.065, 8.663, 7.096], ["Al", 5.108, 6.724, 7.742], ["Al", 5.108, 9.309, 9.034], ["Al", 3.065, 7.37, 9.68]]}, "atoms_between_A": [["Al", 3.065, 9.954, 4.517], ["Sc", 3.065, 3.498, 4.517], ["Al", 1.021, 8.019, 5.166], ["Al", 1.021, 1.556, 5.16], ["Al", 3.065, 6.085, 5.811], ["Sc", 3.065, 12.542, 5.809], ["Al", 1.021, 4.152, 6.453], ["Al", 1.021, 10.602, 6.457], ["Al", 3.065, 2.209, 7.095], ["Sc", 3.065, 8.662, 7.121], ["Al", 1.021, 0.262, 7.737], ["Al", 1.021, 6.731, 7.756], ["Al", 3.065, 11.25, 8.393], ["Sc", 3.065, 4.794, 8.394], ["Al", 1.021, 2.86, 9.048], ["Al", 1.021, 9.316, 9.055], ["Sc", 3.065, 0.911, 9.659], ["Al", 3.065, 7.366, 9.744], ["Al", 1.021, 11.906, 10.328], ["Al", 1.021, 5.476, 10.343], ["Al", 3.065, 3.471, 10.973], ["Sc", 3.065, 9.958, 10.991], ["Al", 1.021, 8.032, 11.631], ["Al", 1.021, 1.534, 11.629], ["Al", 3.065, 12.541, 12.301], ["Sc", 3.065, 6.072, 12.419], ["Al", 1.021, 4.036, 12.621], ["Al", 1.021, 10.658, 12.869], ["Zn", 3.065, 8.883, 13.735], ["Sc", 3.065, 2.293, 13.758], ["Al", 1.022, 0.243, 14.039], ["Al", 1.022, 7.08, 14.167], ["Al", 1.021, 4.5, 15.102], ["Al", 1.021, 10.897, 15.453], ["Al", 3.065, 6.406, 15.682], ["Al", 3.065, 12.89, 15.842], ["Al", 1.022, 8.438, 16.396], ["Sc", 1.021, 1.936, 16.445], ["Al", 3.065, 3.87, 16.941], ["Al", 3.065, 10.355, 17.055], ["Sc", 1.021, 5.844, 17.673], ["Al", 1.021, 12.335, 17.783], ["Al", 3.065, 7.778, 18.321], ["Al", 3.065, 1.316, 18.372], ["Al", 1.021, 3.265, 18.98], ["Sc", 1.021, 9.711, 18.997], ["Al", 3.065, 5.199, 19.621], ["Al", 3.065, 11.671, 19.661], ["Al", 1.021, 7.136, 20.284], ["Sc", 1.021, 0.697, 20.32], ["Al", 3.065, 2.628, 20.943], ["Al", 3.065, 9.076, 20.939], ["Sc", 1.021, 4.559, 21.573], ["Al", 1.021, 11.025, 21.598], ["Al", 3.065, 0.041, 22.253], ["Al", 3.065, 6.496, 22.217], ["Al", 1.021, 1.985, 22.893], ["Sc", 1.021, 8.439, 22.88], ["Al", 3.065, 3.919, 23.528], ["Al", 3.065, 10.377, 23.534], ["Al", 1.021, 5.849, 24.169], ["Sc", 1.021, 12.317, 24.184], ["Al", 3.065, 7.787, 24.819], ["Al", 3.065, 1.335, 24.825]], "upper_crystal": {"fills_the_heights_above_A": 25.152, "vectors_A": [[-4.0866, 0.0, 0.0], [0.0, -12.923, 0.0], [0.0, 3.8769, 1.2923]], "atoms_A": [["Sc", 1.021, 9.729, 19.014], ["Al", -1.022, 11.668, 19.66], ["Al", -1.022, 9.083, 20.952], ["Al", 1.021, 11.022, 21.598]]}}, "run_times": ["r²SCAN relaxation between two leads, in our DFT code (108 atoms): 12 s on one H200.", "r²SCAN relaxation of a bicrystal and its third vector, in our DFT code, 4 runs (88 to 176 atoms): 22 to 97 s each on 32 vCPUs (AMD EPYC, Intel Xeon).", "r²SCAN relaxation between two leads, in our DFT code, 2 runs (108 to 216 atoms): 63 to 158 s each on 32 vCPUs (AMD EPYC).", "r²SCAN transmission in our DFT code, 3 runs (156 to 312 atoms): 77 to 247 s each on one H100.", "PBEsol transmission in our DFT code, 2 runs (156 to 312 atoms): 90 to 234 s each on one H100.", "LAK transmission in our DFT code, 3 runs (156 to 312 atoms): 126 to 426 s each on one H100.", "PBEsol transmission in our DFT code (156 atoms): 1,074 s on 32 vCPUs (AMD EPYC 9755)."]}